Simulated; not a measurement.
{"formula": "Ge3As4", "space_group": "P-43m", "property": "effective masses", "method": {"name": "r²SCAN without spin–orbit coupling or phonons, as the bare bands' conductivity masses, averaged over each edge's carriers at 300 K", "program": "The DFT code and BoltzTraP2 26.3.1", "known_error": "In our tests against HSE06 with spin–orbit coupling, r²SCAN's mean masses were 8% off for the electrons of 12 semiconductors and 13% off for the holes of nine, which were mostly too light."}, "notes": ["The distance to the next band is the least at one k-point, among the states within 0.1 eV of the edge.", "Coordinates of k are in the reciprocal axes of the conventional cell."], "caution": "The crystal's structure or ground state is in some doubt; see the notes after the results.", "structure": {"cell": {"a": 5.463}, "sites": [["Ge", "3c", 0, 0.5, 0.5], ["As", "4e", 0.2207, 0.2207, 0.2207]], "relaxed_in": "r²SCAN", "starting_structure": "a calculated one from the Materials Project"}, "values": {"electron_mass_mₑ": 0.3, "electron_density_of_states_mass_mₑ": 0.49, "effective_density_of_conduction_states_at_300_K_per_cm3": 8.7e+18, "conduction_bottom_at": "Γ", "distance_to_the_next_conduction_band_eV": 0.0, "hole_mass_mₑ": 0.36, "hole_density_of_states_mass_mₑ": 2.5, "effective_density_of_valence_states_at_300_K_per_cm3": 9.7e+19, "valence_top_at": "near k = (0.17, 0.17, 0)", "distance_to_the_next_valence_band_eV": 0.0}, "ground_state": {"method": "r²SCAN", "program": "dft", "energy_above_hull_meV_per_atom": 56, "magnetic_order": "none"}, "notes_on_the_results": {"notes": ["Two bands meet at the conduction bottom.", "The valence band comes within 0.02 eV of its top at a point near k = (0.14, 0.14, 0) too.", "The remaining notes are on the crystal's structure and ground state.", "In r²SCAN, a gap as narrow as this crystal's is often half the real one, or less."]}, "run_times": {"this_property": ["r²SCAN single point with band energies, 3 runs (7 atoms, 128 k-points): from 6 s (bands at 1 k-point) to 21 s (bands at 122 k-points) on 4 vCPUs (AMD EPYC), summing to 36 s.", "r²SCAN single point with band energies, 4 runs (7 atoms, 128 k-points): from 10 s (bands at 256 k-points) to 16 s (bands at 320 k-points) on 16 vCPUs (AMD EPYC), summing to 48 s.", "BoltzTraP2, band interpolation and Boltzmann transport (7 atoms, 6 bands, 625 irreducible k-points): 34 s on 4 vCPUs (AMD EPYC).", "Together these used 17 vCPU-minutes."]}}